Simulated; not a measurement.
{"formula": "La6GeSe2S3", "space_group": "C2/m", "property": "orbital make-up of the electronic states", "method": {"name": "r²SCAN+rVV10, with Löwdin's projections of the states", "program": "our DFT code", "known_error": "In our tests on 61 crystals, our DFT code and VASP agreed within 0.05 eV on a centre and 1 point on a share nine times in ten, but another choice of orbitals often changes a share by 10 to 60% of itself, and typically moves a centre by 0.1 eV, or by 0.3 for an early metal's d and 0.7 for a metal's p."}, "notes": ["Our DFT code projects the states on free atoms' orbitals, made orthogonal by Löwdin's method, and our own script averages over energy, so counts and shares are approximate.", "A shell's centre is the mean energy of the middle 80% of its filled states, over all its element's atoms, and its marks are the means around their 10% and 90% points. Its count includes its share of the bonds, so a formally empty shell has one too.", "Energies are from the Fermi level, and states are counted down to −12 eV, or −17 for La 5d, Ge 4s, Ge 4p, Se 4p and S 3p. A shell may have gaps between its marks, so its centre is a mean and needn't be a level. Weight in a distant band can pull a mark far out, and the centre too.", "Densities of states are of both spins, and are converged to about 5%, except beside narrow peaks and in dips. Those at the Fermi level are averaged over about 0.1 eV, so beside a steep edge they take in its tail.", "The rest of the states lies in shells that aren't named, such as most elements' outer s, or in no orbital, as between the atoms. Most metals' empty p shells aren't projected on, so their neighbours' counts and shares take in part of that weight.", "The d shell of La is wide enough to take in part of the neighbours' states, so its weight in the filled states and at the Fermi level can be too high.", "The f shell of La is empty in the free atom, so its count is mixed in from other states, and its weight in the filled states and at the Fermi level depends much on the projection.", "These states are calculated without spin–orbit coupling, which would split Se 4p."], "structure": {"cell": {"a": 18.5, "b": 4.26, "c": 8.479, "beta": 103.05}, "sites": [["La", "4i", 0.1619, 0, 0.5907], ["La", "4i", 0.1661, 0, 0.0744], ["La", "4i", 0.4984, 0, 0.2498], ["Ge", "2a", 0, 0, 0], ["Se", "4i", 0.3309, 0, 0.6634], ["S", "2c", 0, 0, 0.5], ["S", "4i", 0.3328, 0, 0.1681]], "relaxed_in": "r²SCAN+rVV10", "starting_structure": "a calculated one from the Alexandria database"}, "values": {"filled_shells": {"La 5d": {"electrons_per_atom": 2.0, "centre_eV": null, "lower_mark_eV": null, "upper_mark_eV": -0.4}, "La 4f": {"electrons_per_atom": 0.2, "centre_eV": -2.33, "lower_mark_eV": -4.8, "upper_mark_eV": -0.2}, "Ge 4s": {"electrons_per_atom": 1.3, "centre_eV": -7.74, "lower_mark_eV": -7.8, "upper_mark_eV": -7.0}, "Ge 4p": {"electrons_per_atom": 2.9, "centre_eV": -1.48, "lower_mark_eV": -2.0, "upper_mark_eV": -0.9}, "Se 4p": {"electrons_per_atom": 4.5, "centre_eV": -4.25, "lower_mark_eV": -5.2, "upper_mark_eV": -3.7}, "S 3p": {"electrons_per_atom": 4.5, "centre_eV": -4.57, "lower_mark_eV": -5.2, "upper_mark_eV": -3.9}}, "states_at_the_fermi_level_per_eV_per_atom": 0.39, "mean_states_per_eV_per_atom_in_ranges_from_the_fermi_level": {"−1.5 to 0 eV": 0.38, "−0.3 to 0 eV": 0.37, "0 to 0.3 eV": 0.48, "0 to 1.5 eV": 0.92}, "shares_at_the_fermi_level_percent": {"La 5d": 70, "La 4f": 16, "Ge 4p": 4, "S 3p": 3, "Se 4p": 2, "the rest": 5}, "states_at_the_fermi_level_per_eV_per_atom_of_its_element": {"La 5d": 0.55, "La 4f": 0.12, "Ge 4s": 0.001, "Ge 4p": 0.16, "Se 4p": 0.053, "S 3p": 0.043}}, "ground_state": {"method": "r²SCAN+rVV10", "program": "our DFT code", "energy_above_hull_meV_per_atom": 17, "magnetic_order": "none"}, "notes_on_the_results": {"notes": ["Part of La 5d lies far down, among the s bands, which pull its lower mark down to −8.9 eV, and can pull its centre too, which comes out at −3.12 eV, so neither is given as a value.", "Within 1.5 eV of the Fermi level the density of states, per eV and atom and averaged over about 0.1 eV, is highest (2.98) at the upper end of that range. Within 1.5 eV of the Fermi level it is lowest (0.22) at −0.95 eV."]}, "run_times": {"this_property": ["Our DFT code, r²SCAN+rVV10 single point with density of states (12 atoms, 405 k-points, 2,048-point k-mesh for the density of states): 2.2 min on 16 vCPUs (Intel Xeon)."]}}